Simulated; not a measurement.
{"formula": "C8H6N2O3S", "space_group": "P2_12_12_1", "property": "relaxed structure and formation energy", "method": {"name": "r²SCAN+rVV10", "program": "dft", "known_error": "On molecular and organic crystals with hydrogen in our tests, none with a Hubbard U, it put 14 formation energies 0.1 eV per atom below their measured enthalpies, and made volumes 5% too small, on average. Its competing phases and elements may have used any of our builds. Put on one zero, their energies agreed within 0.13 meV per atom in nine of ten, but about one magnetic run in fifty ended in another state."}, "notes": ["The hull is built from a list of measured and predicted phases of these elements, in the same method. Most of those were relaxed by a learned potential and then loosely by DFT, which in a few left the potential's cell as it was.", "The formation energy leaves out zero-point energy, which matters with so much hydrogen.", "The cohesive energy is relative to free atoms, and not to free molecules.", "An organic compound can lie far above the hull and still keep, since its bonds change only over high barriers.", "The groups are judged by their atoms' distances, and leave out bonds to metals.", "A label such as C1 counts that element's sites, in the structure's order.", "The formation energy is relative to graphite, H₂ molecules, O₂ molecules, N₂ molecules and orthorhombic S₈.", "Our list of phases has no other structure of this formula, so none was compared.", "In a crystal of molecules, the gap in r²SCAN+rVV10 was typically 35 to 45% narrower than by G₀W₀ in our tests."], "values": {"formation_energy_eV_per_atom": -0.047, "energy_above_hull_meV_per_atom": 471, "cohesive_energy_eV_per_atom": 4.89, "band_gap_eV": 2.32, "gap_is_direct": false, "least_direct_gap_eV": 2.33, "density_g_per_cm3": 1.7, "volume_Å3_per_atom": 10.26, "magnetic_order": "none", "covalent_groups_of_non_metals_per_formula_unit": {"C8H6N2O3S": 1}, "dimensions_of_bonding": 0, "is_polar": false, "nearest_neighbours_Å": {"C–H": 1.08, "C–N": 1.15, "O–N": 1.22, "C–C": 1.39, "O–S": 1.49}, "neighbours": {"C1, C2, C3 and C5": "1 H at 1.08 Å and 2 C at 1.39 Å (C–C–C 119 to 121°)", "C4": "2 H at 1.09 Å (110° apart), 1 C at 1.43 Å and 1 S at 1.86 Å (C–C–S 111°)", "C6": "1 N at 1.15 Å and 1 C at 1.43 Å (N–C–C 178°)", "C7": "2 C at 1.39 and 1.40 Å (118° apart) and 1 S at 1.82 Å", "C8": "2 C at 1.39 and 1.40 Å and 1 N at 1.45 Å", "H1, H2, H3, H4, H5 and H6": "1 C at 1.08 to 1.09 Å", "O1": "1 S at 1.49 Å", "O2 and O3": "1 N at 1.22 to 1.24 Å", "N1": "1 C at 1.15 Å", "N2": "2 O at 1.22 and 1.24 Å (124° apart) and 1 C at 1.45 Å", "S": "1 O at 1.49 Å and 2 C at 1.82 and 1.86 Å"}, "lowest_mixture_of_other_formulas": [{"formula": "(NH4)2SO4", "space_group": "Pna2_1", "share_of_atoms": 0.562, "formation_energy_eV_per_atom": -0.92, "structure_is_from": "the Materials Project"}, {"formula": "C", "share_of_atoms": 0.4}, {"formula": "N2", "space_group": "P4_2/mnm", "share_of_atoms": 0.025, "formation_energy_eV_per_atom": -0.047, "structure_is_from": "the Materials Project"}, {"formula": "S", "share_of_atoms": 0.013}], "energy_above_that_mixture_meV_per_atom": 471}, "structure": {"cell": {"a": 5.232, "b": 10.622, "c": 14.768}, "sites": [["C", "4a", 0.0528, 0.1515, 0.0461], ["C", "4a", 0.0917, 0.1009, 0.9603], ["C", "4a", 0.0665, 0.5056, 0.571], ["C", "4a", 0.0801, 0.6772, 0.8066], ["C", "4a", 0.1426, 0.6067, 0.3986], ["C", "4a", 0.1922, 0.3496, 0.2561], ["C", "4a", 0.1991, 0.4895, 0.9285], ["C", "4a", 0.2385, 0.5379, 0.0155], ["H", "4a", 0.0681, 0.2167, 0.7369], ["H", "4a", 0.0429, 0.4662, 0.6383], ["H", "4a", 0.1193, 0.7418, 0.8623], ["H", "4a", 0.1725, 0.6453, 0.3315], ["H", "4a", 0.1752, 0.2262, 0.0712], ["H", "4a", 0.2441, 0.1344, 0.917], ["O", "4a", 0.0503, 0.935, 0.72], ["O", "4a", 0.0945, 0.6682, 0.1296], ["O", "4a", 0.0932, 0.1771, 0.5008], ["N", "4a", -0.0112, 0.8745, 0.2849], ["N", "4a", 0.0705, 0.6344, 0.0511], ["S", "4a", 0.0641, 0.0304, 0.6466]], "relaxed_in": "r²SCAN+rVV10", "before_relaxation": {"source": "a measured one from the Crystallography Open Database", "space_group": "P2_12_12_1", "cell": {"a": 5.411, "b": 10.76, "c": 15.184}, "sites": [["C", "4a", 0.0546, 0.1451, 0.0441], ["C", "4a", 0.0795, 0.0961, 0.9605], ["C", "4a", 0.0809, 0.5035, 0.568], ["C", "4a", 0.096, 0.6722, 0.8051], ["C", "4a", 0.1293, 0.6029, 0.3995], ["C", "4a", 0.1763, 0.3512, 0.2573], ["C", "4a", 0.2094, 0.4898, 0.9262], ["C", "4a", 0.2357, 0.5372, 0.0115], ["H", "4a", 0.0225, 0.2113, 0.734], ["H", "4a", 0.0651, 0.4696, 0.624], ["H", "4a", 0.1289, 0.7292, 0.8532], ["H", "4a", 0.1443, 0.637, 0.3434], ["H", "4a", 0.1622, 0.2071, 0.0628], ["H", "4a", 0.2034, 0.125, 0.9233], ["O", "4a", 0.0137, 0.9339, 0.7217], ["O", "4a", 0.0781, 0.6623, 0.1212], ["O", "4a", 0.0834, 0.1754, 0.5082], ["N", "4a", 0.0001, 0.87, 0.2806], ["N", "4a", 0.0649, 0.6317, 0.0441], ["S", "4a", 0.0377, 0.0277, 0.6505]]}}, "measured": ["Measured at 295 K: a = 5.411 Å, b = 10.760 Å and c = 15.184 Å (Benmebarek et al., Acta Crystallographica E, 2013; COD 2237489). The relaxed volume is 7.2% smaller. In the measured cell, the relaxed fractional coordinates put every atom but H within 0.20 Å of its measured place, and every H within 0.27 Å. A measured place of H is often rough, above all where it was found with X-rays, which hardly see H and put it too near the atom that it is bonded to."], "notes_on_the_results": {"notes": ["DFT reaches this structure both by itself and after a learned potential has taken the relaxation's first steps. No distortion of lower symmetry was looked for, except any that an order of spins or orbitals brings, so the crystal may be unstable against one.", "Its volume ends 7% smaller than in the measured structure from which it began. The calculation leaves out thermal and zero-point expansion.", "The strongest bonds, judged by their lengths, form separate C₈H₆O₃N₂S groups, and the shortest contact between those is H–O at 2.17 Å. Between atoms other than H it is O–N at 2.77 Å.", "No moments survive from a start with parallel spins.", "The band gap is indirect, from a point near k = (0.35, 0, 0) to Γ. The least direct gap lies at a point near k = (0.27, 0, 0). Here k is in the reciprocal axes of the conventional cell."]}, "run_times": {"relaxation_and_ground_state": ["The learned potential PET-MAD, first guess at the structure, which DFT may not use (80 atoms): 24 s on 4 vCPUs (Intel Xeon).", "r²SCAN+rVV10 single point, 2 runs (80 atoms, 12 k-points, spin-polarised): 25 to 29 s each on 16 vCPUs (Intel Xeon).", "r²SCAN+rVV10 relaxation, 4 runs (80 atoms): from 27 s (8 k-points, 6 steps) to 44 s (8 k-points, 10 steps) on 16 vCPUs (Intel Xeon), summing to 2.4 min.", "r²SCAN+rVV10 single point with band energies, 2 runs (80 atoms, 16 k-points): 29 s (bands at 17 k-points) and 54 s (bands at 37 k-points) on 16 vCPUs (Intel Xeon).", "Together these used 77 vCPU-minutes."]}}